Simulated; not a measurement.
{"formula": "Ba2BePaS5", "space_group": "P2_1", "property": "band gap", "method": {"name": "HSE06, without phonons or spin–orbit coupling", "program": "dft", "known_error": "We have no test on such magnets, and in our tests on four magnetic dioxides of actinides HSE06 missed the measured gap by 0.3 eV on average."}, "notes": ["Whether the gap is direct is judged in the zone of the magnetic cell, which is twice as large as the crystal's primitive cell and folds its bands.", "HSE06 with spin–orbit coupling isn't set up here for magnets.", "Spin–orbit coupling, which is left out, splits a partly filled f shell, and may change this gap markedly.", "The remaining notes are on the crystal's structure and ground state.", "Few compounds of Pa have been made, so a missing competing phase is likelier than usual.", "A partly filled 5f shell has several states in r²SCAN, and a calculation can end in one that is up to 0.1 eV per atom above the lowest, with another gap and another ranking of the magnetic orders. An order of the 5f electrons can distort a crystal far more here than it really does: in our tests it strained a cubic one by 3.5%.", "r²SCAN puts the filled 5f levels of protactinium too high and the empty ones too low, so the real gap may be much wider than r²SCAN's.", "The ground state's band edges weren't searched for again with spin–orbit coupling, so its gap with that may be too wide. The ground state's two gaps alone don't show whether spin–orbit coupling has inverted the bands.", "r²SCAN+rVV10 can choose the wrong magnetic order, or give one to a crystal that really has none."], "caution": "The crystal's structure or ground state is in some doubt; see the notes after the results.", "structure": {"cell": {"a": 8.332, "b": 12.941, "c": 8.918, "beta": 103.29}, "sites": [["Ba", "2a", 0.0583, 0, 0.2376], ["Ba", "2a", 0.0595, 0.3458, 0.2232], ["Ba", "2a", 0.434, 0.8414, 0.7678], ["Ba", "2a", 0.4413, 0.4966, 0.7517], ["Be", "2a", 0.2227, 0.0734, 0.8881], ["Be", "2a", 0.3421, 0.5589, 0.1206], ["Pa", "2a", 0.0872, 0.685, 0.3705], ["Pa", "2a", 0.4037, 0.1871, 0.6184], ["S", "2a", 0.0264, 0.1652, 0.9326], ["S", "2a", 0.1522, 0.3268, 0.6014], ["S", "2a", 0.1623, 0.0399, 0.6348], ["S", "2a", 0.1677, 0.6712, 0.6777], ["S", "2a", 0.2511, 0.9341, 0.9989], ["S", "2a", 0.2607, 0.4349, 0.999], ["S", "2a", 0.3314, 0.1732, 0.3164], ["S", "2a", 0.3446, 0.541, 0.3561], ["S", "2a", 0.3452, 0.8236, 0.3905], ["S", "2a", 0.4767, 0.1548, 0.9303]], "relaxed_in": "r²SCAN+rVV10", "starting_structure": "a calculated one from the Alexandria database"}, "values": {"band_gap_eV": 1.58, "gap_type": "direct", "least_direct_gap_eV": 1.58, "band_gap_with_spin_orbit_eV": null}, "ground_state": {"method": "r²SCAN+rVV10", "program": "dft", "energy_above_hull_meV_per_atom": 45, "band_gap_eV": 0.29, "band_gap_with_spin_orbit_eV": 0.15, "magnetic_order": "antiferromagnetic"}, "notes_on_the_results": {"notes": ["The remaining notes are on the crystal's structure and ground state.", "The crystal's relaxation began in space group Cmc2_1 with 18 atoms in the primitive cell, and didn't keep that symmetry.", "The ground state's moments on protactinium are the spins alone, without the orbital moments that spin–orbit coupling brings. The real moments on protactinium, and their order, may be quite different, or they may vanish.", "Against the structure on which the magnetic orders were first compared, the lowest one's relaxation strains the crystal by up to 3.6% and shifts atoms by up to 0.52 Å."]}, "run_times": {"this_property": ["HSE06 single point with band energies, 2 runs (72 atoms, 4 k-points, bands at 3 k-points, spin-polarised): 2.4 to 4.1 h each on 32 vCPUs (Intel Xeon).", "PBEsol+U single point, 2 runs (72 atoms, 2 k-points, spin-polarised): 59 s to 32 min each on 16 vCPUs (Intel Xeon).", "PBEsol+U search for the lowest filling of the orbitals (72 atoms, 2 k-points, spin-polarised, light settings): 21 min on 16 vCPUs (Intel Xeon).", "Together these used 223 vCPU-hours."]}}